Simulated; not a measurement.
{"formula": "LuTc2", "space_group": "P6_3/mmc", "property": "relaxed structure and formation energy", "method": {"name": "r²SCAN", "program": "dft", "known_error": "On alloys and other crystals with few anions or none in our tests, it missed measured formation enthalpies by 0.05 eV per atom and volumes by 1.5% on average. Its competing phases and elements may have used any of our builds. Put on one zero, their energies agreed within 0.13 meV per atom in nine of ten, but about one magnetic run in fifty ended in another state."}, "notes": ["A learned potential took the relaxation's first steps, and DFT finished it. No distortion of lower symmetry was looked for, except any that an order of spins or orbitals brings, so the crystal may be unstable against one.", "The hull is built from a list of measured and predicted phases of these elements, in the same method. Most of those were relaxed by a learned potential and then loosely by DFT, which in a few left the potential's cell as it was.", "In our tests the cohesive energies of 22 transition metals missed by 0.4 eV per atom on average, and a compound carries its elements' errors in proportion.", "The density takes Tc's mass number as 98.", "The states at the Fermi level are averaged over about 0.1 eV.", "A label such as Tc1 counts that element's sites, in the structure's order.", "The formation energy is relative to hcp Lu (ferromagnetic in r²SCAN, unlike the real metal; the moments lower that metal by about 25 meV per Lu atom) and hcp Tc.", "Our list of phases has no other structure of this formula, so none was compared.", "Technetium has no stable isotope, so this crystal is radioactive."], "structure": {"cell": {"a": 5.285, "c": 8.74}, "sites": [["Lu", "4f", "1/3", "2/3", 0.0628], ["Tc", "2a", 0, 0, 0], ["Tc", "6h", 0.8283, 0.6566, 0.25]], "relaxed_in": "r²SCAN", "before_relaxation": {"source": "a calculated one from the Materials Project", "space_group": "P6_3/mmc", "cell": {"a": 5.292, "c": 8.722}, "sites": [["Lu", "4f", "1/3", "2/3", 0.063], ["Tc", "2a", 0, 0, 0], ["Tc", "6h", 0.8278, 0.6556, 0.25]]}}, "values": {"formation_energy_eV_per_atom": -0.283, "energy_above_hull_meV_per_atom": 0, "cohesive_energy_eV_per_atom": 5.9, "band_gap_eV": 0.0, "states_at_fermi_level_per_eV_per_atom": 1.08, "unenhanced_sommerfeld_coefficient_mJ_per_K2_per_mol_of_atoms": 2.55, "density_g_per_cm3": 11.65, "volume_Å3_per_atom": 17.62, "magnetic_order": "none", "dimensions_of_bonding": 3, "is_polar": false, "nearest_neighbours_Å": {"Tc–Tc": 2.56, "Lu–Tc": 3.1}, "neighbours": {"Lu": "12 Tc (3 at 3.10 and 9 at 3.11 Å) and 4 Lu (3 at 3.24 and 1 at 3.27 Å)", "Tc1": "6 Tc at 2.69 Å and 6 Lu at 3.10 Å [icosahedron]", "Tc2": "6 Tc (2 at 2.56, 2 at 2.69 and 2 at 2.72 Å) and 6 Lu at 3.11 Å [icosahedron]"}, "lowest_mixture_of_other_formulas": [{"formula": "Lu5Tc24", "space_group": "I-43m", "share_of_atoms": 0.721, "formation_energy_eV_per_atom": -0.144, "structure_is_by_analogy": true}, {"formula": "Lu3Tc", "space_group": "Pnma", "share_of_atoms": 0.279, "formation_energy_eV_per_atom": -0.129, "structure_is_by_analogy": true}], "energy_above_that_mixture_meV_per_atom": -143}, "notes_on_the_results": {"notes": ["The relaxed crystal is itself among the listed phases, one from the Materials Project, and the Materials Project or the COD lists a sample in its space group.", "No lower state came from starting with parallel or opposed spins."]}, "run_times": {"relaxation_and_ground_state": ["r²SCAN single point, 16 runs (12 atoms): from 10 s (196 k-points, light settings) to 69 s (196 k-points, spin-polarised, light settings) on 4 vCPUs (AMD EPYC), summing to 8.5 min.", "r²SCAN single point, 3 runs (spin-polarised, light settings): from 20 s (24 atoms, 96 k-points) to 25 s (12 atoms, 196 k-points) on 16 vCPUs (AMD EPYC), summing to 65 s.", "r²SCAN relaxation (12 atoms, 245 k-points, 5 steps): 10 s on 16 vCPUs (AMD EPYC).", "r²SCAN single point with band energies (12 atoms, 320 k-points, bands at 112 k-points): 11 s on 16 vCPUs (AMD EPYC).", "Together these used 57 vCPU-minutes."]}}